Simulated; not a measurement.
{"series": "X–H → bare X + H on a nearby anion (X is the site's own atom), at the dangling bond that H162 leaves in a stack of Si₃N₄ on the polar faces of Al₀.₂₅Ga₀.₇₅N, and in stacks of the same bonding, by the channel's share of Al", "what_changes": "the channel's share of Al", "about": "These values are gathered from the members' own records, and the series may have further members that aren't given here. A pair of members is compared in the methods that have both. The methods disagree on it if two put it in opposite orders, each by more than any stated margin, and it's otherwise too close to tell if one is within that margin. Signs are counted likewise. A percentage is null where the mean size is within the margin. Agreement between methods doesn't show that they're right.", "quantities": [{"quantity": "the barrier from the start, in eV", "methods_and_checks": ["Plane-wave PAW DFT, with waves that fade out about a cutoff of 510 eV and end at 561, the one k-point (¼, ¼, ¼) and 0.01 eV of Gaussian smearing. A learned potential proposed each route, and r²SCAN and HSE06 each relaxed its ends and its elastic band, unless a member's note says otherwise. The other hybrids are single points on HSE06's path, and the other functionals on r²SCAN's. Each member has its own lowest route, so the partner atoms can differ, as well as what the series changes. A route has a start and an end. Each is this route's own local minimum, with the reactants or the products side by side, and their lowest form can lie well under it. Against 10 measured activation energies of H₂'s reaction with dangling bonds and of the H's loss, with zero-point terms, HSE06 was 0.35 eV off on average (16% of their size). That missed our marks, but beat predicting no change between like cases. The others' mean misses were: HISS 0.36 eV (17%), r²SCAN 0.39 eV (18%). At the Si and Ge of a channel, its barriers counted from H₂ in the gas were on average 0.33 eV too low (21%), and its energies to free an H atom 0.48 eV too high (18%). Some of the measured barriers count from H₂ dissolved in the oxide, which could move that first error by 0.1 eV (6%) either way. Those are all in Si, SiGe, SiC or SiO₂, and no other material's, passivant's or step's energy was checked."], "members": [{"member": "0%: a dangling bond on N, backed by three Ga, with GaN", "HSE06": 0.8, "HISS": 1.0, "r²SCAN": 0.73, "RPBE": 0.54}, {"member": "25%: a dangling bond on N, backed by two Al and one Ga, with Al₀.₂₅Ga₀.₇₅N", "HSE06": 0.88, "HISS": 1.07, "r²SCAN": 0.81, "RPBE": 0.63}], "agreement": {"margin": 0.05, "all methods": {"on_each_member's_sign": {"agree": 2, "disagree": 0}, "on_each_pair's_order": {"agree": 1, "disagree": 0}}, "HISS against HSE06": {"on_each_member's_sign": {"agree": 2, "disagree": 0}, "on_each_pair's_order": {"agree": 1, "disagree": 0}, "mean_difference": 0.195, "mean_absolute_difference_as_percent_of_the_mean_size": 23.2, "mean_absolute_difference_in_changes_between_members_as_percent_of_their_mean_size": 12.5}, "r²SCAN against HSE06": {"on_each_member's_sign": {"agree": 2, "disagree": 0}, "on_each_pair's_order": {"agree": 1, "disagree": 0}, "mean_difference": -0.07, "mean_absolute_difference_as_percent_of_the_mean_size": 8.3, "mean_absolute_difference_in_changes_between_members_as_percent_of_their_mean_size": 0.0}, "RPBE against HSE06": {"on_each_member's_sign": {"agree": 2, "disagree": 0}, "on_each_pair's_order": {"agree": 1, "disagree": 0}, "mean_difference": -0.255, "mean_absolute_difference_as_percent_of_the_mean_size": 30.4, "mean_absolute_difference_in_changes_between_members_as_percent_of_their_mean_size": 12.5}}}, {"quantity": "the reverse barrier, in eV", "methods_and_checks": ["Plane-wave PAW DFT, with waves that fade out about a cutoff of 510 eV and end at 561, the one k-point (¼, ¼, ¼) and 0.01 eV of Gaussian smearing. A learned potential proposed each route, and r²SCAN and HSE06 each relaxed its ends and its elastic band, unless a member's note says otherwise. The other hybrids are single points on HSE06's path, and the other functionals on r²SCAN's. Each member has its own lowest route, so the partner atoms can differ, as well as what the series changes. A route has a start and an end. Each is this route's own local minimum, with the reactants or the products side by side, and their lowest form can lie well under it. Against 10 measured activation energies of H₂'s reaction with dangling bonds and of the H's loss, with zero-point terms, HSE06 was 0.35 eV off on average (16% of their size). That missed our marks, but beat predicting no change between like cases. The others' mean misses were: HISS 0.36 eV (17%), r²SCAN 0.39 eV (18%). At the Si and Ge of a channel, its barriers counted from H₂ in the gas were on average 0.33 eV too low (21%), and its energies to free an H atom 0.48 eV too high (18%). Some of the measured barriers count from H₂ dissolved in the oxide, which could move that first error by 0.1 eV (6%) either way. Those are all in Si, SiGe, SiC or SiO₂, and no other material's, passivant's or step's energy was checked."], "members": [{"member": "0%: a dangling bond on N, backed by three Ga, with GaN", "HSE06": 0.67, "HISS": 0.85, "r²SCAN": 0.62, "RPBE": 0.43}, {"member": "25%: a dangling bond on N, backed by two Al and one Ga, with Al₀.₂₅Ga₀.₇₅N", "HSE06": 0.81, "HISS": 1.0, "r²SCAN": 0.75, "RPBE": 0.55}], "agreement": {"margin": 0.05, "all methods": {"on_each_member's_sign": {"agree": 2, "disagree": 0}, "on_each_pair's_order": {"agree": 1, "disagree": 0}}, "HISS against HSE06": {"on_each_member's_sign": {"agree": 2, "disagree": 0}, "on_each_pair's_order": {"agree": 1, "disagree": 0}, "mean_difference": 0.185, "mean_absolute_difference_as_percent_of_the_mean_size": 25.0, "mean_absolute_difference_in_changes_between_members_as_percent_of_their_mean_size": 7.1}, "r²SCAN against HSE06": {"on_each_member's_sign": {"agree": 2, "disagree": 0}, "on_each_pair's_order": {"agree": 1, "disagree": 0}, "mean_difference": -0.055, "mean_absolute_difference_as_percent_of_the_mean_size": 7.4, "mean_absolute_difference_in_changes_between_members_as_percent_of_their_mean_size": 7.1}, "RPBE against HSE06": {"on_each_member's_sign": {"agree": 2, "disagree": 0}, "on_each_pair's_order": {"agree": 1, "disagree": 0}, "mean_difference": -0.25, "mean_absolute_difference_as_percent_of_the_mean_size": 33.8, "mean_absolute_difference_in_changes_between_members_as_percent_of_their_mean_size": 14.3}}}, {"quantity": "the reaction energy, in eV", "methods_and_checks": ["Plane-wave PAW DFT, with waves that fade out about a cutoff of 510 eV and end at 561, the one k-point (¼, ¼, ¼) and 0.01 eV of Gaussian smearing. A learned potential proposed each route, and r²SCAN and HSE06 each relaxed its ends and its elastic band, unless a member's note says otherwise. The other hybrids are single points on HSE06's path, and the other functionals on r²SCAN's. Each member has its own lowest route, so the partner atoms can differ, as well as what the series changes. A route has a start and an end. Each is this route's own local minimum, with the reactants or the products side by side, and their lowest form can lie well under it. Against 10 measured activation energies of H₂'s reaction with dangling bonds and of the H's loss, with zero-point terms, HSE06 was 0.35 eV off on average (16% of their size). That missed our marks, but beat predicting no change between like cases. The others' mean misses were: HISS 0.36 eV (17%), r²SCAN 0.39 eV (18%). At the Si and Ge of a channel, its barriers counted from H₂ in the gas were on average 0.33 eV too low (21%), and its energies to free an H atom 0.48 eV too high (18%). Some of the measured barriers count from H₂ dissolved in the oxide, which could move that first error by 0.1 eV (6%) either way. Those are all in Si, SiGe, SiC or SiO₂, and no other material's, passivant's or step's energy was checked."], "members": [{"member": "0%: a dangling bond on N, backed by three Ga, with GaN", "HSE06": 0.13, "HISS": 0.15, "r²SCAN": 0.11, "RPBE": 0.11}, {"member": "25%: a dangling bond on N, backed by two Al and one Ga, with Al₀.₂₅Ga₀.₇₅N", "HSE06": 0.07, "HISS": 0.08, "r²SCAN": 0.06, "RPBE": 0.08}], "agreement": {"margin": 0.05, "all methods": {"on_each_member's_sign": {"agree": 2, "disagree": 0}, "on_each_pair's_order": {"agree": 0, "disagree": 0, "too_close_to_tell": 1}}, "HISS against HSE06": {"on_each_member's_sign": {"agree": 2, "disagree": 0}, "on_each_pair's_order": {"agree": 1, "disagree": 0}, "mean_difference": 0.015, "mean_absolute_difference_as_percent_of_the_mean_size": 15.0, "mean_absolute_difference_in_changes_between_members_as_percent_of_their_mean_size": 16.7}, "r²SCAN against HSE06": {"on_each_member's_sign": {"agree": 2, "disagree": 0}, "on_each_pair's_order": {"agree": 0, "disagree": 0, "too_close_to_tell": 1}, "mean_difference": -0.015, "mean_absolute_difference_as_percent_of_the_mean_size": 15.0, "mean_absolute_difference_in_changes_between_members_as_percent_of_their_mean_size": 16.7}, "RPBE against HSE06": {"on_each_member's_sign": {"agree": 2, "disagree": 0}, "on_each_pair's_order": {"agree": 0, "disagree": 0, "too_close_to_tell": 1}, "mean_difference": -0.005, "mean_absolute_difference_as_percent_of_the_mean_size": 15.0, "mean_absolute_difference_in_changes_between_members_as_percent_of_their_mean_size": 50.0}}}, {"quantity": "the top's height over the separated reactants, with the site neutral, any molecule in the gas and any carrier at the band edge of the material that each member names, in eV", "methods_and_checks": ["Plane-wave PAW DFT, with waves that fade out about a cutoff of 510 eV and end at 561, the one k-point (¼, ¼, ¼) and 0.01 eV of Gaussian smearing. A learned potential proposed each route, and r²SCAN and HSE06 each relaxed its ends and its elastic band, unless a member's note says otherwise. The other hybrids are single points on HSE06's path, and the other functionals on r²SCAN's. Each member has its own lowest route, so the partner atoms can differ, as well as what the series changes. A route has a start and an end. Each is this route's own local minimum, with the reactants or the products side by side, and their lowest form can lie well under it. Against 10 measured activation energies of H₂'s reaction with dangling bonds and of the H's loss, with zero-point terms, HSE06 was 0.35 eV off on average (16% of their size). That missed our marks, but beat predicting no change between like cases. The others' mean misses were: HISS 0.36 eV (17%), r²SCAN 0.39 eV (18%). At the Si and Ge of a channel, its barriers counted from H₂ in the gas were on average 0.33 eV too low (21%), and its energies to free an H atom 0.48 eV too high (18%). Some of the measured barriers count from H₂ dissolved in the oxide, which could move that first error by 0.1 eV (6%) either way. Those are all in Si, SiGe, SiC or SiO₂, and no other material's, passivant's or step's energy was checked."], "members": [{"member": "0%: a dangling bond on N, backed by three Ga, with GaN", "HSE06": 0.8, "HISS": 1.0, "r²SCAN": 0.73, "RPBE": 0.54}, {"member": "25%: a dangling bond on N, backed by two Al and one Ga, with Al₀.₂₅Ga₀.₇₅N", "HSE06": 0.88, "HISS": 1.07, "r²SCAN": 0.81, "RPBE": 0.63}], "agreement": {"margin": 0.05, "all methods": {"on_each_member's_sign": {"agree": 2, "disagree": 0}, "on_each_pair's_order": {"agree": 1, "disagree": 0}}, "HISS against HSE06": {"on_each_member's_sign": {"agree": 2, "disagree": 0}, "on_each_pair's_order": {"agree": 1, "disagree": 0}, "mean_difference": 0.195, "mean_absolute_difference_as_percent_of_the_mean_size": 23.2, "mean_absolute_difference_in_changes_between_members_as_percent_of_their_mean_size": 12.5}, "r²SCAN against HSE06": {"on_each_member's_sign": {"agree": 2, "disagree": 0}, "on_each_pair's_order": {"agree": 1, "disagree": 0}, "mean_difference": -0.07, "mean_absolute_difference_as_percent_of_the_mean_size": 8.3, "mean_absolute_difference_in_changes_between_members_as_percent_of_their_mean_size": 0.0}, "RPBE against HSE06": {"on_each_member's_sign": {"agree": 2, "disagree": 0}, "on_each_pair's_order": {"agree": 1, "disagree": 0}, "mean_difference": -0.255, "mean_absolute_difference_as_percent_of_the_mean_size": 30.4, "mean_absolute_difference_in_changes_between_members_as_percent_of_their_mean_size": 12.5}}}]}